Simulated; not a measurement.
{"formula": "LaIn3S6", "space_group": "P2_1/m", "property": "Bader charges", "method": {"name": "r²SCAN, with Bader's analysis of the density", "program": "our DFT code", "known_error": "In our tests on over 100 crystals, our DFT code's and VASP's mean charges of an element differed by 0.01 e in the median, and by about 0.3 e at most, in perchlorates, where our DFT code's match a calculation with all the electrons."}, "notes": ["Sites are numbered by element in the order of the structure's list, and are given only where an element's atoms differ by 0.05 e or more.", "A Bader charge is not an oxidation state: in a salt it's usually smaller, and in an alloy it also counts how the atoms share the space.", "Our own script averages the atoms' charges, and gives any maximum of the density on a bond between two like atoms of a non-metal or metalloid to those atoms.", "The remaining notes are on the crystal's structure and ground state.", "The gap in r²SCAN is typically 20 to 30% too narrow, by our tests."], "values": {"mean_charges_e": {"La": 1.91, "In": 1.45, "S": -1.04}, "charges_of_unlike_sites_e": {"S1": -0.89, "S2": -0.98, "S3": -0.98, "S4": -1.11, "S5": -1.12, "S6": -1.17}, "mean_basin_volumes_Å3": {"La": 20.0, "In": 15.7, "S": 26.5}}, "structure": {"cell": {"a": 11.044, "b": 3.921, "c": 11.359, "beta": 113.07}, "sites": [["La", "2e", 0.2094, 0.25, 0.0591], ["In", "2e", 0.3331, 0.25, 0.4487], ["In", "2e", 0.6015, 0.25, 0.1705], ["In", "2e", 0.9814, 0.25, 0.7028], ["S", "2e", 0.1028, 0.25, 0.4513], ["S", "2e", 0.2389, 0.25, 0.7923], ["S", "2e", 0.5585, 0.25, 0.3928], ["S", "2e", 0.5801, 0.25, 0.9246], ["S", "2e", 0.7555, 0.25, 0.7307], ["S", "2e", 0.9634, 0.25, 0.1074]], "relaxed_in": "r²SCAN", "starting_structure": "a calculated one from the Alexandria database"}, "ground_state": {"method": "r²SCAN", "program": "our DFT code", "energy_above_hull_meV_per_atom": 31, "magnetic_order": "none"}, "run_times": {"this_property": ["Our DFT code, r²SCAN single point with Bader charges (20 atoms, 90 k-points): 12 s on 16 vCPUs (AMD EPYC)."]}}